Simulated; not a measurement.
{"formula": "MnTe2", "space_group": "Pnnm", "property": "magnetic moments under pressure", "method": {"name": "r²SCAN, from cells of slightly less and more volume with the shape and atoms relaxed, at 0 K", "program": "dft", "known_error": "In our tests of r²SCAN on three strongly magnetic metals, the net moment's fall with pressure was within 12% of the measured one in two of them, but three times too small in YFe₂, and in 29 crystals whose d ln m/d ln V was 1 or more, another meta-GGA found no magnetic order in half, and typically differed by a factor of two in the rest."}, "notes": ["r²SCAN can give V, Cr or Mn moments that are too large, or that the real metal lacks, and may then make it far too soft. In one test, on ten metals in which a third or more of the atoms were of those elements and had at least 1 μB, three bulk moduli were 24 to 43% below the measured ones, and the rest within 18%.", "The values leave out spin–orbit coupling.", "The remaining notes are on the crystal's structure and ground state.", "r²SCAN can give a metal moments that are too large, or that the real one lacks, and can choose the wrong order.", "r²SCAN's large moments on Mn made several metals' volumes over 5% too large in our tests."], "caution": "The crystal's structure or ground state is in some doubt; see the notes after the results.", "values": {"log_moment_slope_with_log_volume": 0.31, "hydrostatic_bulk_modulus_GPa": 36.3}, "measured": ["Measured: bulk modulus 36 GPa (marcasite)."], "structure": {"cell": {"a": 5.733, "b": 6.959, "c": 4.289}, "sites": [["Mn", "2a", 0, 0, 0], ["Te", "4g", 0.1937, 0.3786, 0]], "relaxed_in": "r²SCAN", "starting_structure": "a calculated one from the Materials Cloud three-dimensional crystals database, as copied in the data set Massive Atomic Diversity"}, "ground_state": {"method": "r²SCAN", "program": "dft", "energy_above_hull_meV_per_atom": 26, "magnetic_order": "antiferromagnetic"}, "notes_on_the_results": {"notes": ["With 2% less and more volume (steps of 0.02 in ln V), and the shape and atoms relaxed, in the same magnetic order, the pressure changes by +0.77 and −0.69 GPa, which is a bulk modulus of 36.3 GPa. Each 1% of volume changes a by 0.22%, b by 0.24% and c by 0.54%.", "The integral of the spin density's size, which is 1.56 μB per atom, changes by −0.63% when squeezed and by +0.60% when stretched, so d ln m/d ln V is 0.31.", "The remaining notes are on the crystal's structure and ground state.", "The crystal lies 26 meV per atom above another structure of this formula, a measured one (COD 1011352) in space group Pa-3."]}, "run_times": {"this_property": ["r²SCAN relaxation in a fixed cell, 8 runs (6 atoms, 480 k-points, spin-polarised): from 14 s (1 step) to 39 s (3 steps) on 16 vCPUs (AMD EPYC), summing to 3.2 min."]}}